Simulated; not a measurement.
{"formula": "Pd2AuAs", "space_group": "Cmcm", "property": "Bader charges", "method": {"name": "r²SCAN, with Bader's analysis of the density", "program": "our DFT code", "known_error": "In our tests on over 100 crystals, our DFT code's and VASP's mean charges of an element differed by 0.01 e in the median, and by about 0.3 e at most, in perchlorates, where our DFT code's match a calculation with all the electrons."}, "notes": ["A Bader charge is not an oxidation state: in a salt it's usually smaller, and in an alloy it also counts how the atoms share the space.", "Our own script averages the atoms' charges, and gives any maximum of the density on a bond between two like atoms of a non-metal or metalloid to those atoms.", "Electrons between the atoms, as in an electride, count as an atom's unless the density has a maximum there.", "The values leave out spin–orbit coupling."], "caution": "The crystal's structure or ground state is in some doubt; see the notes after the results.", "structure": {"cell": {"a": 3.371, "b": 10.567, "c": 7.289}, "sites": [["Pd", "8f", 0, 0.1356, 0.042], ["Au", "4c", 0, 0.4646, 0.25], ["As", "4c", 0, 0.7449, 0.25]], "relaxed_in": "r²SCAN", "starting_structure": "a calculated one from the Alexandria database"}, "values": {"mean_charges_e": {"Pd": -0.02, "Au": -0.17, "As": 0.2}, "mean_basin_volumes_Å3": {"Pd": 15.7, "Au": 19.2, "As": 14.4}}, "ground_state": {"method": "r²SCAN", "program": "our DFT code", "energy_above_hull_meV_per_atom": 59, "magnetic_order": "none"}, "notes_on_the_results": {"notes": ["The remaining notes are on the crystal's structure and ground state.", "Started from a learned potential's guess instead, DFT relaxes the crystal into another form, with space group Cmcm and 16.81 Å³ per atom, which is 13 meV per atom lower, and which the energy above the hull doesn't count."]}, "run_times": {"this_property": ["Our DFT code, r²SCAN single point with Bader charges (8 atoms, 750 k-points): 36 s on 4 vCPUs (AMD EPYC)."]}}